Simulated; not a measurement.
{"material": "Cu₃Au(111) on TiSi₂(111) (C54 structure)", "family": "metal films on silicides and a germanide", "design": {"metal": "Cu3Au(111)", "substrate": "TiSi2(111)"}, "interface": "Cu₃Au(111) on TiSi₂(111) (C54 structure)", "metal_structure": "L1₂", "model": "A clean film on a clean face, at 0 K. It is strained to a common cell with at least six of its atoms to a layer, and never to a smaller one or a multiple of that, even where the two lattices match, so it usually meets the face at many different sites. The work of adhesion is the work to part them, or twice the metal's surface energy if that is less. The contact angle follows from it by the Young–Dupré equation.", "method": "r²SCAN+rVV10 with PAW at 450 eV, in the DFT code. The learned potential PET-MAD searched for the face's reconstruction and the film's placing, and DFT relaxed the lowest that it found, with the ceramic's lower half held and the film's outer layers rigid. There is no dipole correction. Each material's crystal and surface energy, and an insulator's band edges, were calculated once beforehand, and aren't among this design's timed runs.", "check_against_measurements": {"summary": "No measurement of wetting was found for these crystals, so the values are unchecked. On insulating oxides and halides, the same method's changes were 0.73 J/m² off, against 0.84 for predicting none.", "properties": {}}, "known_limit": "The work to part is the strained film's, while the metal's surface energy is the unstrained one. The contact angle, the cap on the work of adhesion and any interface energy therefore mix the two, and may be biased where the strain changes the film's area by over 5%, as it does in this cell. The size of that bias wasn't calculated.", "warnings": ["To fit the cell, the film is strained by over 7% in one direction, far more than a thick film would hold. The work to part is that strained film's, while the metal's surface energy, which sets the contact angle and caps the work of adhesion, is the unstrained one.", "The film is perfectly ordered, and none of its elements is let gather at a face. Its contact angle is only formal."], "work_of_adhesion_J_per_m2": 2.62, "work_to_part_J_per_m2": 2.62, "work_to_part_before_sides_relax_J_per_m2": 3.24, "work_to_part_by_PET_MAD_J_per_m2": 2.26, "given_back_as_sides_relax_J_per_m2": {"film": 0.46, "ceramic": 0.17}, "contact_angle_degrees": 53, "metal_surface_energy_J_per_m2": 1.63, "ceramic_surface_energy_mean_of_both_faces_J_per_m2": 1.87, "first_layer_above_highest_ceramic_atom_angstrom": 1.5, "first_layer_to_nearest_ceramic_atom": {"Au–Si": {"least_angstrom": 2.39, "mean_angstrom": 2.45, "film_atoms": 4, "film_atoms_near_the_least": 4, "near_means_within_angstrom": 0.35}, "Au–Ti": {"least_angstrom": 2.98, "mean_angstrom": 3.05, "film_atoms": 4, "film_atoms_near_the_least": 4, "near_means_within_angstrom": 0.35}, "Cu–Si": {"least_angstrom": 2.3, "mean_angstrom": 2.37, "film_atoms": 12, "film_atoms_near_the_least": 12, "near_means_within_angstrom": 0.35}, "Cu–Ti": {"least_angstrom": 2.66, "mean_angstrom": 3.05, "film_atoms": 12, "film_atoms_near_the_least": 6, "near_means_within_angstrom": 0.35}}, "in_the_top_angstrom_of_a_cell_of_the_bare_face": "2 Si and 1 Ti", "area_angstrom2": 89.8, "film_principal_strains": [0.0117, -0.0718], "angle_as_laid_between_film_shortest_in_plane_bond_and_face_shortest_repeat_degrees": 13.2, "k_mesh": [5, 2, 1], "crystals": ["TiSi₂ is indexed in Fddd, with a = 4.771 Å, b = 8.210 Å, c = 8.514 Å, as DFT relaxed it. It started from the Crystallography Open Database's entry 1532210, which PET-MAD relaxed first.", "Cu₃Au is indexed in Pm-3m, with a = 3.716 Å, as DFT relaxed it. It started from the Crystallography Open Database's entry 9013496, which PET-MAD relaxed first."], "structure_relaxed_by_PET_MAD": {"cell_angstrom": [[1.198, 4.73, 0.0], [-17.792, 4.73, 0.0], [0.0, 0.0, 29.541]], "elements": ["Si", "Si", "Si", "Si", "Si", "Si", "Si", "Si", "Ti", "Ti", "Ti", "Ti", "Ti", "Ti", "Ti", "Ti", "Si", "Si", "Si", "Si", "Si", "Si", "Si", "Si", "Si", "Si", "Si", "Si", "Si", "Si", "Si", "Si", "Ti", "Ti", "Ti", "Ti", "Ti", "Ti", "Ti", "Ti", "Si", "Si", "Si", "Si", "Si", "Si", "Si", "Si", "Si", "Si", "Si", "Si", "Si", "Si", "Si", "Si", "Ti", "Ti", "Ti", "Ti", "Ti", "Ti", "Ti", "Ti", "Si", "Si", "Si", "Si", "Si", "Si", "Si", "Si", "Cu", "Cu", "Cu", "Cu", "Cu", "Cu", "Cu", "Cu", "Cu", "Cu", "Cu", "Cu", "Au", "Au", "Au", "Au", "Cu", "Cu", "Cu", "Cu", "Cu", "Cu", "Cu", "Cu", "Cu", "Cu", "Cu", "Cu", "Au", "Au", "Au", "Au", "Cu", "Cu", "Cu", "Cu", "Cu", "Cu", "Cu", "Cu", "Cu", "Cu", "Cu", "Cu", "Au", "Au", "Au", "Au", "Cu", "Cu", "Cu", "Cu", "Cu", "Cu", "Cu", "Cu", "Cu", "Cu", "Cu", "Cu", "Au", "Au", "Au", "Au"], "positions_angstrom": [[-11.968, 7.371, 5.5], [-8.419, 2.64, 5.5], [-3.672, 2.64, 5.5], [-16.716, 7.371, 5.5], [-10.689, 5.444, 6.138], [-5.942, 5.444, 6.138], [-2.392, 0.714, 6.138], [-15.437, 5.444, 6.138], [-10.731, 2.984, 6.47], [-5.983, 2.984, 6.47], [-1.236, 2.984, 6.47], [-14.28, 7.714, 6.47], [-8.36, 4.938, 7.251], [-3.612, 4.938, 7.251], [-0.063, 0.208, 7.251], [-13.108, 4.938, 7.251], [-11.902, 7.145, 7.841], [-8.353, 2.415, 7.841], [-3.605, 2.415, 7.841], [-16.65, 7.145, 7.841], [-10.71, 4.353, 8.609], [-5.963, 4.353, 8.609], [-1.215, 4.353, 8.609], [-15.458, 4.353, 8.609], [-9.589, 6.56, 8.888], [-6.039, 1.83, 8.888], [-1.292, 1.83, 8.888], [-14.336, 6.56, 8.888], [-13.144, 3.791, 9.843], [-8.396, 3.791, 9.843], [-3.648, 3.791, 9.843], [-16.693, 8.522, 9.843], [-11.915, 5.981, 10.164], [-7.168, 5.981, 10.164], [-3.618, 1.25, 10.164], [-16.663, 5.981, 10.164], [-10.751, 3.183, 11.079], [-6.002, 3.166, 11.077], [-1.241, 3.14, 11.084], [-14.302, 7.901, 11.093], [-9.507, 5.374, 11.403], [-4.773, 5.367, 11.378], [-1.212, 0.606, 11.414], [-14.255, 5.359, 11.412], [-11.872, 7.344, 12.368], [-8.335, 2.574, 12.372], [-3.592, 2.512, 12.338], [-16.623, 7.313, 12.381], [-11.973, 4.847, 12.618], [-7.242, 4.802, 12.61], [-2.483, 4.747, 12.581], [-16.722, 4.826, 12.64], [-9.576, 6.773, 13.419], [-6.057, 1.954, 13.444], [-1.284, 1.97, 13.446], [-14.298, 6.746, 13.426], [-9.527, 4.255, 13.928], [-4.834, 4.163, 13.772], [-0.07, 4.193, 13.976], [-14.273, 4.246, 14.013], [-11.898, 6.188, 14.778], [-7.205, 6.064, 14.818], [-3.679, 1.237, 14.753], [-16.708, 6.157, 14.828], [-11.923, 3.711, 15.096], [-6.901, 3.446, 15.229], [-2.685, 3.488, 15.07], [-15.49, 8.39, 15.069], [-9.511, 6.342, 15.778], [-6.067, 1.004, 15.77], [-1.357, 1.454, 15.779], [-14.266, 6.388, 15.783], [-9.542, 10.31, 17.645], [-23.513, 11.749, 17.524], [-17.928, 13.809, 16.76], [-14.316, 9.563, 17.039], [-11.769, 9.61, 16.984], [-25.898, 11.056, 17.65], [-21.339, 12.514, 16.408], [-16.723, 9.166, 16.875], [-10.053, 7.944, 17.46], [-22.865, 14.139, 17.46], [-19.277, 11.742, 17.625], [-14.069, 12.082, 17.698], [-12.685, 7.368, 17.48], [-25.389, 13.435, 16.756], [-21.314, 9.956, 17.665], [-16.551, 11.628, 17.578], [-11.383, 8.543, 19.553], [-24.145, 14.391, 19.67], [-20.27, 10.853, 19.809], [-15.307, 11.979, 19.844], [-13.908, 7.903, 19.779], [-8.811, 9.039, 19.612], [-22.844, 10.302, 19.734], [-17.767, 11.456, 19.832], [-10.831, 10.908, 19.759], [-24.744, 12.061, 19.68], [-19.653, 13.22, 19.724], [-15.815, 9.585, 19.311], [-13.323, 10.256, 19.492], [-9.506, 6.706, 19.755], [-22.163, 12.65, 19.562], [-18.353, 9.113, 19.337], [-12.218, 11.265, 21.896], [-26.162, 12.448, 21.896], [-21.114, 13.63, 21.896], [-17.265, 10.083, 21.896], [-10.893, 7.126, 21.896], [-23.638, 13.039, 21.896], [-19.789, 9.491, 21.896], [-14.742, 10.674, 21.896], [-12.817, 8.9, 21.896], [-25.562, 14.813, 21.896], [-21.713, 11.265, 21.896], [-16.666, 12.448, 21.896], [-10.294, 9.491, 21.896], [-24.237, 10.674, 21.896], [-19.19, 11.856, 21.896], [-15.341, 8.309, 21.896], [-9.253, 10.477, 24.041], [-23.196, 11.659, 24.041], [-18.149, 12.842, 24.041], [-14.3, 9.294, 24.041], [-11.776, 9.886, 24.041], [-25.72, 11.068, 24.041], [-20.672, 12.251, 24.041], [-16.824, 8.703, 24.041], [-9.852, 8.112, 24.041], [-22.597, 14.024, 24.041], [-18.748, 10.477, 24.041], [-13.701, 11.659, 24.041], [-12.376, 7.52, 24.041], [-25.121, 13.433, 24.041], [-21.272, 9.886, 24.041], [-16.224, 11.068, 24.041]]}, "structure_relaxed_by_DFT": {"cell_angstrom": [[1.198, 4.73, 0.0], [-17.792, 4.73, 0.0], [0.0, 0.0, 29.541]], "elements": ["Si", "Si", "Si", "Si", "Si", "Si", "Si", "Si", "Ti", "Ti", "Ti", "Ti", "Ti", "Ti", "Ti", "Ti", "Si", "Si", "Si", "Si", "Si", "Si", "Si", "Si", "Si", "Si", "Si", "Si", "Si", "Si", "Si", "Si", "Ti", "Ti", "Ti", "Ti", "Ti", "Ti", "Ti", "Ti", "Si", "Si", "Si", "Si", "Si", "Si", "Si", "Si", "Si", "Si", "Si", "Si", "Si", "Si", "Si", "Si", "Ti", "Ti", "Ti", "Ti", "Ti", "Ti", "Ti", "Ti", "Si", "Si", "Si", "Si", "Si", "Si", "Si", "Si", "Cu", "Cu", "Cu", "Cu", "Cu", "Cu", "Cu", "Cu", "Cu", "Cu", "Cu", "Cu", "Au", "Au", "Au", "Au", "Cu", "Cu", "Cu", "Cu", "Cu", "Cu", "Cu", "Cu", "Cu", "Cu", "Cu", "Cu", "Au", "Au", "Au", "Au", "Cu", "Cu", "Cu", "Cu", "Cu", "Cu", "Cu", "Cu", "Cu", "Cu", "Cu", "Cu", "Au", "Au", "Au", "Au", "Cu", "Cu", "Cu", "Cu", "Cu", "Cu", "Cu", "Cu", "Cu", "Cu", "Cu", "Cu", "Au", "Au", "Au", "Au"], "positions_angstrom": [[-11.968, 7.371, 5.5], [-8.419, 2.64, 5.5], [-3.672, 2.64, 5.5], [-16.716, 7.371, 5.5], [-10.689, 5.444, 6.138], [-5.942, 5.444, 6.138], [-2.392, 0.714, 6.138], [-15.437, 5.444, 6.138], [-10.731, 2.984, 6.47], [-5.983, 2.984, 6.47], [-1.236, 2.984, 6.47], [-14.28, 7.714, 6.47], [-8.36, 4.938, 7.251], [-3.612, 4.938, 7.251], [-0.063, 0.208, 7.251], [-13.108, 4.938, 7.251], [-11.902, 7.145, 7.841], [-8.353, 2.415, 7.841], [-3.605, 2.415, 7.841], [-16.65, 7.145, 7.841], [-10.71, 4.353, 8.609], [-5.963, 4.353, 8.609], [-1.215, 4.353, 8.609], [-15.458, 4.353, 8.609], [-9.589, 6.56, 8.888], [-6.039, 1.83, 8.888], [-1.292, 1.83, 8.888], [-14.336, 6.56, 8.888], [-13.144, 3.791, 9.843], [-8.396, 3.791, 9.843], [-3.648, 3.791, 9.843], [-16.693, 8.522, 9.843], [-11.915, 5.981, 10.164], [-7.168, 5.981, 10.164], [-3.618, 1.25, 10.164], [-16.663, 5.981, 10.164], [-10.765, 3.186, 11.064], [-6.019, 3.172, 11.063], [-1.264, 3.143, 11.073], [-14.322, 7.908, 11.08], [-9.515, 5.375, 11.408], [-4.79, 5.373, 11.379], [-1.23, 0.608, 11.419], [-14.263, 5.363, 11.412], [-11.88, 7.352, 12.35], [-8.36, 2.59, 12.355], [-3.617, 2.522, 12.333], [-16.641, 7.316, 12.369], [-11.963, 4.851, 12.612], [-7.235, 4.815, 12.624], [-2.494, 4.745, 12.58], [-16.717, 4.82, 12.654], [-9.557, 6.77, 13.434], [-6.059, 1.967, 13.452], [-1.29, 1.965, 13.465], [-14.293, 6.751, 13.436], [-9.541, 4.245, 13.946], [-4.854, 4.17, 13.795], [-0.096, 4.178, 13.98], [-14.28, 4.239, 14.023], [-11.911, 6.192, 14.776], [-7.214, 6.083, 14.845], [-3.712, 1.214, 14.771], [-16.712, 6.164, 14.842], [-11.903, 3.69, 15.045], [-6.958, 3.48, 15.187], [-2.677, 3.454, 15.056], [-15.485, 8.386, 15.087], [-9.545, 6.269, 15.779], [-6.077, 1.029, 15.773], [-1.359, 1.396, 15.776], [-14.266, 6.366, 15.77], [-9.587, 10.301, 17.652], [-23.514, 11.757, 17.514], [-17.921, 13.76, 16.73], [-14.325, 9.561, 17.049], [-11.781, 9.571, 16.922], [-25.89, 11.058, 17.624], [-21.341, 12.516, 16.392], [-16.718, 9.159, 16.884], [-10.053, 7.921, 17.42], [-22.855, 14.141, 17.452], [-19.293, 11.713, 17.6], [-14.085, 12.075, 17.675], [-12.706, 7.346, 17.498], [-25.391, 13.449, 16.822], [-21.3, 9.934, 17.645], [-16.563, 11.62, 17.566], [-11.365, 8.55, 19.517], [-24.136, 14.382, 19.644], [-20.267, 10.844, 19.781], [-15.306, 11.987, 19.814], [-13.909, 7.901, 19.752], [-8.788, 9.021, 19.572], [-22.824, 10.294, 19.708], [-17.763, 11.461, 19.802], [-10.826, 10.917, 19.766], [-24.729, 12.053, 19.657], [-19.644, 13.212, 19.694], [-15.809, 9.59, 19.306], [-13.311, 10.252, 19.457], [-9.502, 6.695, 19.723], [-22.149, 12.644, 19.533], [-18.35, 9.119, 19.285], [-12.214, 11.261, 21.858], [-26.157, 12.443, 21.858], [-21.11, 13.626, 21.858], [-17.261, 10.078, 21.858], [-10.888, 7.122, 21.858], [-23.634, 13.035, 21.858], [-19.785, 9.487, 21.858], [-14.737, 10.67, 21.858], [-12.813, 8.896, 21.858], [-25.558, 14.809, 21.858], [-21.709, 11.261, 21.858], [-16.662, 12.444, 21.858], [-10.289, 9.487, 21.858], [-24.233, 10.67, 21.858], [-19.185, 11.852, 21.858], [-15.336, 8.304, 21.858], [-9.248, 10.472, 24.003], [-23.192, 11.655, 24.003], [-18.144, 12.838, 24.003], [-14.296, 9.29, 24.003], [-11.772, 9.881, 24.003], [-25.715, 11.064, 24.003], [-20.668, 12.246, 24.003], [-16.819, 8.699, 24.003], [-9.848, 8.107, 24.003], [-22.592, 14.02, 24.003], [-18.744, 10.472, 24.003], [-13.696, 11.655, 24.003], [-12.371, 7.516, 24.003], [-25.116, 13.429, 24.003], [-21.267, 9.881, 24.003], [-16.22, 11.064, 24.003]]}, "run_times": ["search of a film's placings with PET-MAD (136 atoms): 319 s on 16 vCPUs (AMD EPYC).", "r²SCAN+rVV10 relaxation of a slab, 5 runs (64 to 136 atoms): 111 to 2,331 s each on 16 vCPUs (AMD EPYC, Intel Xeon)."]}